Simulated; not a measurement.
{"formula": "CeMnBr6", "space_group": "P-31m", "property": "magnetic ground state among collinear orders", "method": {"name": "r²SCAN+U+rVV10 (U = 1.7 eV on Mn)", "program": "dft", "known_error": "On oxides and halides with a U in our tests, it told rightly whether a magnet has a net moment or is an antiferromagnet in 158 of 184, missed measured ordered moments by 0.3 μB on average, and gave an order to 10 of 11 that really have none."}, "notes": ["The moments are spins alone, and a site's is that within a sphere whose radius is about 0.4 of its atom's shortest bond.", "r²SCAN leaves the 4f electron of trivalent Ce at the Fermi level, which can make an insulator a metal. A partly filled 4f shell has several states in r²SCAN, and a calculation can end in one that is up to 0.1 eV per atom above the lowest.", "In our tests on five chlorides and bromides, the gap in r²SCAN with a U was up to 1.5 eV too narrow."], "caution": "Some of these results are doubtful; see the notes after them.", "values": {"magnetic_order": "ferromagnetic", "kind_of_order_is_decided_in_this_method": false, "net_moment_μB_per_formula_unit": 5.0, "magnetisation_T": 0.22, "site_moments_μB": {"Ce": 0.09, "Mn": 4.53}, "list_of_orders": [{"order": "spins opposed in 2/3 of the Mn–Mn pairs at 6.65 Å and none at 6.86 Å", "energy_meV_per_magnetic_atom": -0.3}, {"order": "parallel spins", "energy_meV_per_magnetic_atom": 0}, {"order": "spins opposed in none of the Mn–Mn pairs at 6.65 Å and all at 6.86 Å", "energy_meV_per_magnetic_atom": 0.6}, {"order": "spins opposed in 2/3 of the Mn–Mn pairs at 6.65 Å and all at 6.86 Å", "energy_meV_per_magnetic_atom": 0.6}]}, "structure": {"cell": {"a": 6.645, "c": 6.858}, "sites": [["Ce", "1a", 0, 0, 0], ["Mn", "1b", 0, 0, 0.5], ["Br", "6k", 0.3223, 0, 0.2614]], "relaxed_in": "r²SCAN+U+rVV10 (U = 1.7 eV on Mn)", "starting_structure": "a calculated one from the Alexandria database"}, "ground_state": {"method": "r²SCAN+U+rVV10", "program": "dft", "energy_above_hull_meV_per_atom": 54}, "notes_on_the_results": {"notes": ["By their coarse meshes of k-points, the list's energies can be several meV off.", "The lowest orders that were compared lie within 1 meV per magnetic atom of each other, so in this method the crystal would order only below about 10 K, if at all, unless other pairs of spins couple more strongly.", "The crystal's relaxation began in space group C2/m with 8 atoms in the primitive cell, and ended within 0.03 Å of the higher symmetry of space group P-31m.", "The magnetic order is undecided, since the lowest states are too close to rank with confidence. One of them has opposed spins and no net moment, and the values are for another.", "No state is clearly lower than this one, of those found from eight collinear starts. The list's distances and energies, per Mn, are from rougher runs with fewer k-points, on the structure relaxed from parallel spins. With the two compared states relaxed and with the full k-points, the best other state lies 0.3 meV per Mn lower. That is so slight that parallel spins are shown by convention.", "Its Ce comes out tetravalent, with no moment, which is doubtful in a compound without N, O, F or Cl: in our tests Ce was trivalent in all 30 such compounds that had a gap and a measured structure, though most of their formulas ask for that. So the real crystal, if it exists, may have moments on Ce, and then a narrower gap or none, whatever the method's usual error."]}}